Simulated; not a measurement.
{"formula": "Cs3Bi2PuS6", "space_group": "C2/m", "property": "effective masses", "method": {"name": "r²SCAN+rVV10 without spin–orbit coupling or phonons, as the bare bands' conductivity masses, averaged over each edge's carriers at 300 K", "program": "The DFT code and BoltzTraP2 26.3.1"}, "notes": ["A carrier's mass is the harmonic mean over directions.", "The distance to the next band is the least at one k-point, among the states within 0.1 eV of the edge.", "A density-of-states mass is that of one band with both spins which would hold as many carriers.", "The moments are held in their order, which a real crystal may have lost at 300 K. Another order, even of nearly the same energy, can halve or double a heavy mass.", "Values are capped at 50 mₑ. A heavier mass is only rough, and the interpolation's noise can make it far too light.", "In reality an actinide's 5f bands are much changed by spin–orbit coupling and by correlation, which are left out, so the figures for any edge that is made of them are only a rough guide.", "Coordinates of k are in the reciprocal axes of the conventional cell.", "The remaining notes are on the crystal's structure and ground state.", "A partly filled 5f shell has several states in r²SCAN, and a calculation can end in one that is up to 0.1 eV per atom above the lowest, with another gap and another ranking of the magnetic orders.", "r²SCAN puts the filled 5f levels of plutonium too high and the empty ones too low, so the real gap may be much wider than r²SCAN's.", "The ground state's two gaps alone don't show whether spin–orbit coupling has inverted the bands.", "With spin–orbit coupling a gap in r²SCAN+rVV10 is usually too narrow, unless the bands are inverted, so it needn't be nearer the real one than the gap without.", "r²SCAN+rVV10 can choose the wrong magnetic order, or give one to a crystal that really has none."], "caution": "Some of these results are doubtful; see the notes after them.", "structure": {"cell": {"a": 7.235, "b": 12.5, "c": 8.368, "beta": 106.82}, "sites": [["Cs", "2a", 0, 0, 0], ["Cs", "4g", 0, 0.3311, 0], ["Bi", "4h", 0, 0.1665, 0.5], ["Pu", "2d", 0, 0.5, 0.5], ["S", "4i", 0.2318, 0, 0.6905], ["S", "8j", 0.2283, 0.3349, 0.6881]], "relaxed_in": "r²SCAN+rVV10", "starting_structure": "a calculated one from the Alexandria database"}, "values": {"electron_mass_mₑ": 13, "electron_masses_by_direction_mₑ": {"at 7° from a": 5.5, "along b": 34, "at 7° from the normal to the ab plane": 40}, "electron_density_of_states_mass_mₑ": 8.7, "effective_density_of_conduction_states_at_300_K_per_cm3": 6.4e+20, "conduction_bottom_at": "zone-boundary point k = (0.5, 0.5, 0)", "distance_to_the_next_conduction_band_of_its_spin_eV": 0.0, "distance_to_the_conduction_bottom_of_the_other_spin_eV": 0.31, "hole_mass_mₑ": "over 50", "hole_masses_by_direction_mₑ": {"along a": "over 50", "along b": "over 50", "normal to the ab plane": "over 50"}, "hole_density_of_states_mass_mₑ": 17, "effective_density_of_valence_states_at_300_K_per_cm3": 1.8e+21, "valence_top_at": "zone-boundary point k = (0.5, 0.5, −0.5)", "distance_to_the_next_valence_band_of_its_spin_eV": 0.14, "distance_to_the_valence_top_of_the_other_spin_eV": 1.15}, "ground_state": {"method": "r²SCAN+rVV10", "program": "dft", "energy_above_hull_meV_per_atom": 0, "magnetic_order": "ferromagnetic", "kind_of_order_is_decided_in_this_method": false}, "notes_on_the_results": {"notes": ["Spin–orbit coupling, which is left out, takes much of r²SCAN+rVV10's gap, so the real masses may be far from these, and even several times lighter.", "The valence band comes within 0.02 eV of its top at the zone-boundary point k = (0.5, 0.5, 0) too.", "Holes, whose edge lies at the zone-boundary point k = (0.5, 0.5, −0.5): 84 mₑ along a, 630 along b and 2000 normal to the ab plane, with a harmonic mean of 210. Their band comes within 0.02 eV of that edge at the zone-boundary point k = (0.5, 0.5, 0), where the gap counts as direct. Their density-of-states mass, that of one band with both spins which would hold as many carriers as all their valleys do, is 17.1 mₑ. At the edge's own wavevector, the next band of its spin lies 0.20 eV lower. Among the states within 0.1 eV of the edge, that vertical distance falls to about 0.14 eV. The other spin's edge lies about 1.15 eV lower.", "HSE06 puts the conduction bottom at zone-boundary point k = (0, 0, 0.5), so the electrons' masses may differ from these.", "HSE06 puts the valence top at zone-boundary point k = (0, 1, 0.5), so the holes' masses may differ from these.", "The gap of these bands, 1.01 eV, is well under HSE06's, 2.39, so their edges may be other states than the real ones, or have other shapes.", "The remaining notes are on the crystal's structure and ground state.", "The ground state's moments on plutonium are the spins alone, without the orbital moments that spin–orbit coupling brings. The real moments on plutonium, and their order, may be quite different, or they may vanish.", "The magnetic order is undecided, since the lowest states are too close to rank with confidence.", "The magnetic order is in doubt, since the runs that ranked the orders may have filled the orbitals differently."], "on_the_method": {"known_error": "We have no test on magnets or on bands as narrow as its electrons' and holes', whose masses depend strongly on the functional, and whose real carriers often hop as small polarons."}}, "run_times": {"this_property": ["r²SCAN+rVV10 single point with band energies, 5 runs (12 atoms, 100 k-points, spin-polarised): from 55 s (bands at 175 k-points) to 2.9 min (bands at 320 k-points) on 16 vCPUs, summing to 9.3 min.", "BoltzTraP2, band interpolation and Boltzmann transport (12 atoms, 8 bands, 194 irreducible k-points): 3 s on 4 vCPUs (AMD EPYC).", "Together these used 2.5 vCPU-hours."]}}